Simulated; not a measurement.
{"formula": "Ba4Pd3Ag", "space_group": "Pmm2", "property": "plasma frequency and Fermi velocity", "method": {"name": "r²SCAN", "program": "The DFT code and BoltzTraP2 26.3.1", "known_error": "In our tests on 28 metals, its plasma frequencies missed the measured ones by 13% in the median and were mostly too high, most of all in the magnets Fe and FeSn, at 1.7 and 2.6 times the measured."}, "notes": ["BoltzTraP2 interpolated the bands from 392 irreducible k-points. The sums over the Fermi surface are at 300 K, without spin–orbit coupling. The plasma frequency is Drude's, unscreened. All electrons are taken to have one mean free path λ, which isn't calculated. Correlations that make electrons heavier are left out."], "structure": {"cell": {"a": 4.462, "b": 4.79, "c": 11.968}, "sites": [["Ba", "1a", 0, 0, 0], ["Ba", "1b", 0, 0.5, 0.2877], ["Ba", "1c", 0.5, 0, 0.5061], ["Ba", "1d", 0.5, 0.5, 0.7666], ["Pd", "1a", 0, 0, 0.711], ["Pd", "1b", 0, 0.5, 0.5666], ["Pd", "1c", 0.5, 0, 0.2081], ["Ag", "1d", 0.5, 0.5, 0.0767]], "relaxed_in": "r²SCAN", "starting_structure": "a calculated one from the Alexandria database"}, "values": {"plasma_frequency_eV": 2.89, "rms_fermi_velocity_1e5_m_per_s": 4.89, "resistivity_times_mean_free_path_1e-16_ohm_m2": 30.9, "lowest_plasma_frequency_eV": 2.65, "highest_plasma_frequency_eV": 3.2, "resistivity_times_mean_free_path_along_best_axis_1e-16_ohm_m2": 26.7, "resistivity_times_mean_free_path_along_worst_axis_1e-16_ohm_m2": 35.3}, "ground_state": {"method": "r²SCAN", "program": "dft", "energy_above_hull_meV_per_atom": 5, "magnetic_order": "none"}, "notes_on_the_results": {"notes": ["The plasma frequency is 3.20 eV along b, 2.81 along a and 2.65 along c, with a root mean square of 2.89. On their own k-mesh, these sums have 0.43 states per eV and atom at the Fermi level.", "The resistivity times λ is 26.7 × 10⁻¹⁶ Ω m² along b, 32.0 along c and 35.3 along a, with a harmonic mean of 30.9."]}, "run_times": {"this_property": ["r²SCAN single point with band energies (8 atoms, 192 k-points, bands at 64 k-points): 26 s on 4 vCPUs (Intel Xeon).", "r²SCAN single point with band energies, 4 runs (8 atoms, 192 k-points): from 20 s (bands at 150 k-points) to 27 s (bands at 320 k-points) on 16 vCPUs (AMD EPYC), summing to 99 s.", "BoltzTraP2, band interpolation and Boltzmann transport, 3 runs (8 atoms): from 3 s (5 bands, 64 irreducible k-points) to 5 s (6 bands, 392 irreducible k-points) on 4 vCPUs (AMD EPYC), summing to 11 s.", "Together these used 29 vCPU-minutes."]}}